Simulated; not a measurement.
{"formula": "CsH5I2O6F4", "space_group": "P2_1/c", "property": "orbital make-up of the electronic states", "method": {"name": "r²SCAN, with Löwdin's projections of the states", "program": "our DFT code", "known_error": "In our tests on 61 crystals, our DFT code and VASP agreed within 0.05 eV on a centre and 1 point on a share nine times in ten, but another choice of orbitals often changes a share by 10 to 60% of itself, and typically moves a centre by 0.1 eV, or by 0.3 for an early metal's d and 0.7 for a metal's p."}, "notes": ["Our DFT code projects the states on free atoms' orbitals, made orthogonal by Löwdin's method, and our own script averages over energy, so counts and shares are approximate.", "A shell's centre is the mean energy of the middle 80% of its filled states, over all its element's atoms, and its marks are the means around their 10% and 90% points. Its count includes its share of the bonds, so a formally empty shell has one too.", "What a shell has below the lowest energy that is counted, as in the 2s bands of N, O and F, is left out, so its count can be short.", "Energies are from the valence-band top, and states are counted down to −12 eV, or −17 for Cs 5p. A shell may have gaps between its marks, so its centre is a mean and needn't be a level. Weight in a distant band can pull a mark far out, and the centre too.", "The shares of the highest filled and the lowest empty state are means over any states that are degenerate with them. Those within 0.3 eV can differ, since a flatter band nearby can outweigh that state.", "The rest of the states lies in shells that aren't named, such as most elements' outer s, or in no orbital, as between the atoms. Most metals' empty p shells aren't projected on, so their neighbours' counts and shares take in part of that weight.", "The empty d shell of Cs isn't projected on, so the other atoms' shares take in part of that weight.", "These states are calculated without spin–orbit coupling, which would split Cs 5p and I 5p.", "The remaining notes are on the crystal's structure and ground state.", "The gap in r²SCAN is typically 20 to 30% too narrow, by our tests.", "With spin–orbit coupling a gap in r²SCAN is usually too narrow, so it needn't be nearer the real one than the gap without."], "values": {"filled_shells": {"Cs 5p": {"electrons_per_atom": 6.0, "centre_eV": -5.27, "lower_mark_eV": -5.6, "upper_mark_eV": -4.1}, "H 1s": {"electrons_per_atom": 0.4, "centre_eV": -7.25, "lower_mark_eV": -7.7, "upper_mark_eV": -4.4}, "I 5p": {"electrons_per_atom": 2.1, "centre_eV": -4.91, "lower_mark_eV": -7.4, "upper_mark_eV": -1.4}, "O 2p": {"electrons_per_atom": 4.9, "centre_eV": -2.67, "lower_mark_eV": -7.2, "upper_mark_eV": -0.6}, "F 2p": {"electrons_per_atom": 5.6, "centre_eV": -3.02, "lower_mark_eV": -5.8, "upper_mark_eV": -1.6}}, "shares_within_0.3_eV_of_the_valence_band_top_percent": {"O 2p": 60, "F 2p": 15, "I 5p": 11, "the rest": 13}, "shares_within_0.3_eV_of_the_conduction_band_bottom_percent": {"I 5p": 58, "O 2p": 22, "F 2p": 6, "the rest": 15}, "shares_of_the_highest_filled_state_percent": {"O 2p": 56, "F 2p": 16, "I 5p": 13, "the rest": 15}, "shares_of_the_lowest_empty_state_percent": {"I 5p": 59, "O 2p": 20, "F 2p": 7, "the rest": 14}}, "structure": {"cell": {"a": 4.501, "b": 7.914, "c": 13.92, "beta": 91.22}, "sites": [["Cs", "2a", 0, 0, 0], ["H", "2c", 0, 0, 0.5], ["H", "4e", 0.1696, 0.0751, 0.3933], ["H", "4e", 0.1878, 0.5778, 0.1048], ["I", "4e", 0.4859, 0.1892, 0.7058], ["O", "4e", 0.0044, 0.5992, 0.0659], ["O", "4e", 0.095, 0.2181, 0.7033], ["O", "4e", 0.486, 0.0273, 0.3363], ["F", "4e", 0.4824, 0.0947, 0.8396], ["F", "4e", 0.5091, 0.241, 0.0678]], "relaxed_in": "r²SCAN", "starting_structure": "a measured one from the Crystallography Open Database"}, "ground_state": {"method": "r²SCAN", "program": "our DFT code", "energy_above_hull_meV_per_atom": 0, "magnetic_order": "none"}, "notes_on_the_results": {"notes": ["The highest energy at which Cs 5p holds most of the states is −5.16 eV, with no empty range between that and the next filled states."]}, "run_times": {"this_property": ["Our DFT code, r²SCAN single point with density of states (36 atoms, 72 k-points, 364-point k-mesh for the density of states): 72 s on 16 vCPUs (AMD EPYC)."]}}